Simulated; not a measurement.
{"formula": "TiMn2", "space_group": "P6_3/mmc", "property": "magnetic ground state among collinear orders", "method": {"name": "r²SCAN", "program": "dft", "known_error": "On metals of V to Ni other than oxides and halides in our tests, it told rightly whether a magnet has a net moment or is an antiferromagnet in 82 of 96, made strong magnets' net moments 14% too large on average, and gave moments to 13 of 22 that have no magnetic order."}, "notes": ["The moments are spins alone, and a site's is that within a sphere whose radius is about 0.4 of its atom's shortest bond.", "A label such as Mn1 counts that element's sites, in the structure's order.", "r²SCAN can give a metal moments that are too large, or that the real one lacks, and can choose the wrong order."], "caution": "Some of these results are doubtful; see the notes after them.", "values": {"magnetic_order": "antiferromagnetic", "kind_of_order_is_decided_in_this_method": true, "net_moment_μB_per_formula_unit": 0.0, "site_moments_μB": {"Ti": [0.49, -0.49], "Mn1": [2.81, -2.81], "Mn2": [2.85, -2.85, 2.79, -2.79]}, "list_of_orders": [{"order": "the ground state's order (spins opposed in 2/3 of the Mn2–Mn2 pairs at 2.41 Å, all of the Mn1–Mn2 pairs at 2.47 Å and 2/3 of the Mn2–Ti pairs at 2.88 Å)", "energy_meV_per_magnetic_atom": -202}, {"order": "spins opposed in none of the Mn2–Mn2 pairs at 2.41 Å, all of the Mn1–Mn2 pairs at 2.47 Å and all of the Mn2–Ti pairs at 2.88 Å (0.9 μB on Ti)", "energy_meV_per_magnetic_atom": -158}, {"order": "spins opposed in 2/3 of the Mn2–Mn2 pairs at 2.41 Å, 1/3 of the Mn1–Mn2 pairs at 2.47 Å and 2/3 of the Mn2–Ti pairs at 2.88 Å (0.8 μB on Ti)", "energy_meV_per_magnetic_atom": -104}, {"order": "Mn opposed to Ti (spins opposed in none of the Mn2–Mn2 pairs at 2.41 Å, none of the Mn1–Mn2 pairs at 2.47 Å and all of the Mn2–Ti pairs at 2.88 Å) (1.4 μB on Ti)", "energy_meV_per_magnetic_atom": 0}]}, "structure": {"cell": {"a": 4.985, "c": 7.909}, "sites": [["Ti", "4f", "1/3", "2/3", 0.0696], ["Mn", "2a", 0, 0, 0], ["Mn", "6h", 0.8277, 0.6554, 0.25]], "relaxed_in": "r²SCAN", "starting_structure": "a measured one from the Crystallography Open Database"}, "ground_state": {"method": "r²SCAN", "program": "dft", "energy_above_hull_meV_per_atom": 0}, "notes_on_the_results": {"notes": ["By their coarse meshes of k-points, the list's energies can be several meV off.", "Its volume ends 6% larger than in the measured structure from which it began, which is beyond the usual error.", "Spins are opposed in 2/3 of the Mn2–Mn2 pairs at 2.41 Å and in all of the Mn1–Mn2 pairs at 2.47 Å.", "This is the lowest state found from 41 collinear starts. The list's distances and energies, per Mn, are from rougher runs with fewer k-points, on one structure close to the final one. With the two compared states relaxed and with the full k-points, this state lies 134 meV per Mn below the state whose large Mn spins are parallel. The list leaves out further states, from −101 up.", "In its magnetic order, a distortion strains the crystal by up to 1.7% and shifts atoms by up to 0.09 Å, which is averaged out in the structure that is given.", "In the relaxed state with parallel spins, an ion's moment is under half of its size here, so that difference isn't a coupling of the spins."]}}